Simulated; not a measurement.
{"film": "amorphous In–Ga–Zn oxide (In:Ga:Zn = 4:2:3)", "defect": "an oxygen vacancy", "method": "Plane-wave PAW DFT in VASP 6.6.1, with the potentials In_d, Ga_d_GW, Zn, O and H, at 450 eV, in a periodic amorphous cell of about 72 metal atoms, made self-consistent at the one k-point (¼, ¼, ¼). Each run begins with a rough one in PBEsol, which in a charged cell gives a BRMIX warning, as it starts from neutral atoms. Every run is a single point at a structure that r²SCAN relaxed in our DFT code, in a cell that a learned potential had quenched. A defect's structure is a minimum from a search about one site. It needn't be the lowest there, nor its charge the stable one. The cell has one defect for about 100 O, and a uniform background cancels any charge. Its O are matched to the perfect film's by the least movement, which also names any vacant site, and a distance from the defect is from the nearest of that site and its H. r²SCAN and LAK are meta-GGAs, and HSE06 is a screened hybrid. A hyperfine coupling, as ESR or ENDOR sees it, is between the cell's one unpaired electron and a nucleus, with the atoms at rest, scalar relativity and no spin–orbit coupling. It has an isotropic (Fermi contact) part and a dipolar one, and its principal values include both. The core's polarisation is included for O, and left out for the metals. The nuclear g-factors are 5.586 for ¹H, −0.758 for ¹⁷O, 1.231 for ¹¹⁵In, 1.344 for ⁶⁹Ga and 0.350 for ⁶⁷Zn, from PySCF's table. An atom's spin is that within its own sphere, so the atoms' spins add up to less than one, and H's small sphere holds only about 37% of a neutral H atom's. The spread is the share of the atoms over which the spin lies, by the participation ratio of their spins' sizes. The pattern's standard deviation is that in field of all the ESR lines together, resolved splittings included, from the couplings of all the cell's In, Ga and H, taken as those isotopes, over all directions, at a g of 2 and in a much greater field. It isn't one line's width, and where one nucleus gives most of it, ESR may see separate lines. In, Ga and Zn count as bonded to O within 2.65, 2.35 and 2.5 Å, and to H within 2.45, 2.2 and 2.25, and H to O within 1.3.", "film's_making": "The film is modelled by 6 cubic, periodic and stoichiometric cells of 168 atoms, with no surface and no hydrogen of their own. A learned potential cooled each from a melt, at 10 K/ps from 1,900 to 700 K, at no pressure. 2 more of this film's cells were dropped for beginning to crystallise. r²SCAN relaxed the cells to zero pressure, though a cube keeps a shear stress of about 1 GPa, and aged them: it put a vacancy (neutral, and +2) or a proton at each O, or a hydride beside each metal atom, relaxed, undid that and relaxed again, and kept any form that was over 0.04 eV lower with no O–O or metal–metal bond. A wider search can still find lower ones. A sputtered or ALD film isn't made so, and its structure may differ.", "known_errors": "Such a form is almost never the stable one, and many sites have none. Of about 2,100, 99% lay over the mean of the two neighbouring charges in HSE06, and a neutral H atom by 1.7 to 3.2 eV. In eight small radicals in r²SCAN, each element's largest principal values were on average within 3% of those of PySCF with all electrons. In another, whose spin lies in a p orbital of O, r²SCAN's isotropic part there was 50% too large, and HSE06's 4%. At a Zn with spin in its d shell, the core's term that is left out can exceed the isotropic coupling. In six defects' cells in r²SCAN, four k-points moved the largest isotropic coupling by at most 3%, though in three the gap closed, so a larger cell, which wasn't tried, might not hold the electron so. LAK's and HSE06's values are at r²SCAN's structure, and would differ at their own. No second code has repeated a film.", "lab_check": "Against the largest principal values at ten nuclei, of interstitial Zn in ZnSe, H in CaF₂, muonium in MgO and the radicals ZnH, GaO and InO, HSE06's median miss was 5%, with eight within 30%, which passes our bars of 15% and three quarters. r²SCAN's was 5%, and LAK's 6%. But the only Ga and In among them, in GaO and InO, were 46 and 68% too small in HSE06, 30 and 44% in r²SCAN, and 10 and 12% in LAK. We found no measured coupling of a vacancy, or in a film.", "series": "Hyperfine couplings: oxygen vacancies in amorphous In–Ga–Zn oxide (In:Ga:Zn = 4:2:3)", "cell": {"name": "cell 6, site 86", "atoms_with_no_defect": "In32 Ga16 Zn24 O96", "side_Å": 13.03, "film's_density_g/cm³": 6.04}, "charge": "+1", "metals_about_the_vacant_site_in_the_perfect_film": "InGaZn", "atoms_within_4_Å_of_the_defect_or_described_below,_by_their_numbers_in_this_cell,_xyz_in_Å": "the vacant site: 0.00 0.00 0.00; Ga 47: -1.16 -1.37 -0.59; Zn 53: -0.85 1.68 -1.37; In 9: 0.80 0.36 2.40; O 157: -1.85 1.96 0.29; O 85: -1.29 -0.15 2.50; Zn 62: 1.82 2.41 0.35; O 76: -2.82 -1.08 0.38; O 146: 1.69 -1.64 2.04; O 126: -0.99 -2.92 0.45; O 159: 0.27 1.19 -2.94; O 100: 2.70 0.82 1.53; O 123: 0.70 2.53 1.95; O 137: 0.53 3.10 -0.98; O 120: 2.95 -1.35 -0.65; O 144: -1.72 -1.82 -2.26; In 25: -3.10 0.76 1.34; O 141: -2.48 1.06 -2.19; Zn 58: -1.86 -2.06 2.12; Ga 37: 3.22 -1.02 1.16; Zn 61: -1.01 3.31 1.29; O 81: 3.01 1.92 -1.08; Zn 64: 3.42 0.11 -1.75; In 18: 0.75 -3.57 1.46; In 17: -4.26 -2.01 -0.77; In 26: -1.88 -4.96 -0.20; In 24: -1.24 -3.42 -3.55", "about_this_form": ["A wider search in r²SCAN has since found a lower form at this site and charge.", "In r²SCAN this form's highest filled level lies over the conduction edge or within 0.6 eV of it, so in a larger cell the band may take its electrons."], "electrons": "one more than O²⁻, OH⁻, H⁻ and H₂ need", "spin's_spread": {"r²SCAN": 0.027, "LAK": 0.027, "HSE06": 0.023}, "atom_with_the_most_spin_in_its_sphere": {"r²SCAN": "Ga 47", "LAK": "Ga 47", "HSE06": "Ga 47"}, "nuclei,_which_are_any_H_and_the_atoms_with_the_most_spin_or_contact_density": [{"nucleus": "⁶⁹Ga of atom 47", "neighbours": "O at 1.82, 1.87 and 1.94 Å; nearest metal Zn at 2.88 Å", "from_the_defect_Å": 1.89, "in_the_perfect_film": "O at 1.83, 1.83, 1.87 and 1.92 Å; nearest metal Zn at 2.92 Å", "moved_from_there_Å": 0.08, "spin_in_s,_p_and_d": {"r²SCAN": "0.145 0.128 0.000", "LAK": "0.149 0.125 -0.002", "HSE06": "0.152 0.130 0.003"}, "isotropic_coupling_MHz": {"r²SCAN": 2804, "LAK": 2942, "HSE06": 2910}, "principal_values_MHz": {"r²SCAN": [2726, 2727, 2958], "LAK": [2861, 2861, 3105], "HSE06": [2829, 2830, 3071]}}, {"nucleus": "¹⁷O of atom 144", "neighbours_(and_how_many_O_each_metal_has)": "Ga at 1.82 Å (3 O), Zn at 1.98 Å (4 O), In at 2.11 Å (5 O)", "from_the_defect_Å": 3.37, "in_the_perfect_film": "Ga at 1.83 Å (4 O), Zn at 1.98 Å (4 O), In at 2.11 Å (5 O)", "moved_from_there_Å": 0.3, "spin_in_s,_p_and_d": {"r²SCAN": "0.005 0.055 0.000", "LAK": "0.005 0.061 0.000", "HSE06": "0.006 0.054 0.000"}, "isotropic_coupling_MHz": {"r²SCAN": -45.1, "LAK": -47.9, "HSE06": -46.0}, "principal_values_MHz": {"r²SCAN": [-33.6, -33.8, -68.0], "LAK": [-36.0, -36.5, -71.3], "HSE06": [-34.5, -34.6, -68.9]}}, {"nucleus": "¹⁷O of atom 126", "neighbours_(and_how_many_O_each_metal_has)": "Ga at 1.87 Å (3 O), Zn at 2.07 Å (5 O), In at 2.12 Å (6 O), In at 2.31 Å (6 O)", "from_the_defect_Å": 3.12, "in_the_perfect_film": "Ga at 1.87 Å (4 O), Zn at 2.07 Å (5 O), In at 2.12 Å (6 O), In at 2.30 Å (6 O)", "moved_from_there_Å": 0.06, "spin_in_s,_p_and_d": {"r²SCAN": "0.005 0.046 0.000", "LAK": "0.005 0.051 0.000", "HSE06": "0.005 0.046 0.000"}, "isotropic_coupling_MHz": {"r²SCAN": -44.6, "LAK": -46.2, "HSE06": -45.4}, "principal_values_MHz": {"r²SCAN": [-34.9, -35.3, -63.6], "LAK": [-36.5, -36.7, -65.4], "HSE06": [-35.5, -36.1, -64.6]}}, {"nucleus": "⁶⁷Zn of atom 53", "neighbours": "O at 1.92, 1.96, 1.99 and 2.02 Å; nearest metal Ga at 3.07 Å", "from_the_defect_Å": 2.33, "in_the_perfect_film": "O at 1.92, 2.01, 2.03, 2.11 and 2.25 Å; nearest metal Ga at 2.92 Å", "moved_from_there_Å": 0.29, "spin_in_s,_p_and_d": {"r²SCAN": "-0.001 0.003 0.010", "LAK": "-0.002 0.002 0.011", "HSE06": "0.000 0.004 0.008"}, "isotropic_coupling_MHz": {"r²SCAN": -7.0, "LAK": -10.6, "HSE06": -3.1}, "principal_values_MHz": {"r²SCAN": [-3.0, -8.2, -9.6], "LAK": [-6.4, -12.0, -13.6], "HSE06": [0.7, -4.4, -5.6]}}, {"nucleus": "¹¹⁵In of atom 17", "neighbours": "O at 2.06, 2.06, 2.07 and 2.07 Å; nearest metal Ga at 3.18 Å", "from_the_defect_Å": 4.78, "in_the_perfect_film": "O at 2.03, 2.04, 2.05 and 2.07 Å; nearest metal Ga at 3.26 Å", "moved_from_there_Å": 0.11, "spin_in_s,_p_and_d": {"r²SCAN": "0.005 0.001 0.000", "LAK": "0.004 0.001 0.000", "HSE06": "0.005 0.001 0.000"}, "isotropic_coupling_MHz": {"r²SCAN": 152, "LAK": 121, "HSE06": 130}, "principal_values_MHz": {"r²SCAN": [151, 151, 155], "LAK": [120, 120, 124], "HSE06": [128, 128, 133]}}, {"nucleus": "¹¹⁵In of atom 26", "neighbours": "O at 2.04, 2.18, 2.20, 2.24, 2.31 and 2.31 Å; nearest metal Zn at 3.18 Å", "from_the_defect_Å": 5.31, "in_the_perfect_film": "O at 2.04, 2.18, 2.19, 2.24, 2.26 and 2.30 Å; nearest metal Zn at 3.19 Å", "moved_from_there_Å": 0.06, "spin_in_s,_p_and_d": {"r²SCAN": "0.003 0.002 0.001", "LAK": "0.002 0.002 0.001", "HSE06": "0.003 0.002 0.001"}, "isotropic_coupling_MHz": {"r²SCAN": 86.8, "LAK": 69.1, "HSE06": 75.2}, "principal_values_MHz": {"r²SCAN": [84.0, 84.4, 92.2], "LAK": [66.0, 66.4, 74.8], "HSE06": [72.3, 72.7, 80.6]}}, {"nucleus": "¹¹⁵In of atom 24", "neighbours": "O at 2.06, 2.10, 2.11, 2.13 and 2.20 Å; nearest metal In at 3.13 Å", "from_the_defect_Å": 5.08, "in_the_perfect_film": "O at 2.05, 2.09, 2.11, 2.13 and 2.25 Å; nearest metal Zn at 3.14 Å", "moved_from_there_Å": 0.11, "spin_in_s,_p_and_d": {"r²SCAN": "0.002 0.001 0.000", "LAK": "0.002 0.001 0.000", "HSE06": "0.002 0.001 0.000"}, "isotropic_coupling_MHz": {"r²SCAN": 59.8, "LAK": 45.5, "HSE06": 56.4}, "principal_values_MHz": {"r²SCAN": [57.9, 58.3, 63.2], "LAK": [43.6, 44.0, 49.0], "HSE06": [54.5, 54.7, 60.2]}}], "ESR_pattern's_standard_deviation_mT": {"whole": {"r²SCAN": 113.9, "LAK": 118.7, "HSE06": 117.6}, "without_the_nucleus_that_adds_most": {"r²SCAN": 20.2, "LAK": 15.8, "HSE06": 17.5}}, "run_times": ["r²SCAN single point with spin, and hyperfine couplings, in VASP (167 atoms): 2,724 s on 16 vCPUs (AMD EPYC).", "LAK single point with spin, and hyperfine couplings, in VASP (167 atoms): 3,159 s on 16 vCPUs (AMD EPYC).", "HSE06 single point with spin, and hyperfine couplings, in VASP (167 atoms): 3,751 s on 32 vCPUs (AMD EPYC)."]}